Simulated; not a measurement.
{"film": "amorphous InGaZnO₄", "defect": "one added O", "series": "Added O atoms in amorphous InGaZnO₄, from site to site", "method": "Plane-wave PAW DFT in our DFT code, at the one k-point (¼, ¼, ¼) and at the film's own fixed lattice. r²SCAN found the structures, with the middle of a smooth cutoff at 330 eV in the searches and then at 540 eV. HSE06, DD-PBE0 and HISS are single points at those structures, at 510 eV. DD-PBE0 has 1/ε∞ = 0.276 of exact exchange, by the film's calculated ε∞, and HISS is a double range-separated hybrid. An even number of electrons was relaxed without spin, and then tested for a lower magnetic state in r²SCAN, but in the hybrids only at a peroxide's saddles with a narrow gap. \"HSE06, relaxed\" is no single point, but has each structure converged again in HSE06. At each charge DFT relaxed starting structures about the site. Where a first round of those gave a form of the wanted sort, with an even number of electrons, a learned potential proposed more. The lowest form of that sort was taken, which needn't be the lowest in the cell. Where hops were searched, it then settled, step by step, into any lower minimum that it reaches with its charge kept, either over less than 0.2 eV or, if that minimum is no hop away, by a way no higher than its lowest hop. The film wasn't annealed about it. At −2 the added O is an oxide ion like the rest, and is taken to be the one that is left over when all O are matched to the perfect film's sites by the least movement. At 0 two O are bonded, as a peroxide. The first starts lay within about 3.5 Å of the chosen O, and were followed wherever they relaxed to. The charge −1, which has one hole within 4.2 Å of the added O, was searched from their forms. A single hole counts as trapped if two atoms have at least 0.45 of its spin in r²SCAN, by Hirshfeld's moments. r²SCAN tends to spread a hole, and to distort the film too little about it. It may find none where a hybrid would, and the hybrids' single points may bind one too weakly. That, or a missed form, would make the correlation energy U too low. So a hole was also relaxed in HSE06 directly, with the metals pushed back from one O near the defect, and the spin set there. It began from r²SCAN's lowest minimum, or from the form with no hole, and r²SCAN's starts may include its result. In \"HSE06, relaxed\", levels and comparisons between sites take the lower of the two forms, unless that hole went over 4.2 Å away. Where it's over 0.1 eV the lower, those comparisons leave out the other methods' values that involve this charge, as a film's means always do. They leave out those values in every method where HSE06's hole didn't stay at the defect, and r²SCAN's lies over 0.2 eV above one that spread or went elsewhere. A formation energy has the Fermi level at the same method's conduction edge, counts O from ½O₂ at rest, and has Kumagai and Oba's correction for a charge's images. A level (q/q′) is the Fermi level at which those charges' lowest forms tie. Unless they say otherwise, levels are counted from the same method's conduction edge in the perfect cell, with its atoms at rest, so a positive one is in the band. The valence edge is that cell's highest filled level, and a level under it means that the holes would rather be in the band. Two charges' forms may lie at different places, and what is calculated from both then includes the energy of that move. The edges are from a 2×2×2 mesh through Γ. Electrons that spread over more than a quarter of the atoms are the band's, and give no value. Atoms' charges and spins, lengths and harmonic wavenumbers are r²SCAN's, the last with all but the defect's own atoms held. A free energy adds the ideal gases, those atoms' modes and an O₂'s spin states, less the chosen O's three modes for each O of the film that those atoms include or replace, and no other change in the film's vibrations or edges. To see whether the glass itself had relaxed, each of r²SCAN's forms was undone and relaxed, which can miss a gain. A form one hop away wasn't, and may include one. It's the end of a hop that was recorded, and others may end lower. In, Ga and Zn count as bonded to O, F or N within 2.65, 2.35 and 2.5 Å, and to Cl within 0.35 more. Two anions are bonded within 2.1 Å, or 2.3 with Cl. A metal's count of O leaves out an added O₂. Its bond to O is broken or made if it passes that length by 0.15 Å on both sides. Coordinates are in Å from the middle of the defect's anions, or from the O that has most of a lone hole, as are a form's distances to the chosen site and to other forms. The film's change leaves out any atom that is added or taken out, with its bonds.", "film's_making": "The film is modelled by 8 cubic, periodic and stoichiometric cells of 168 atoms, with no surface and no hydrogen of their own. A learned potential cooled each from a melt, at 10 K/ps from 1,900 to 700 K, at no pressure. r²SCAN relaxed the cells to zero pressure, though a cube keeps a shear stress of about 1 GPa, and aged them: it put a vacancy (neutral, and +2) or a proton at each O, or a hydride beside each metal atom, relaxed, undid that and relaxed again, and kept any form that was over 0.04 eV lower with no O–O or metal–metal bond. A wider search can still find lower ones. A sputtered or ALD film isn't made so, and its structure may differ.", "known_errors": "At 30 sites of ten such defects in three compositions, r²SCAN's search was repeated with up to twice the starts and other random shakes. Of their 55 forms, 51 kept their energy within 0.05 eV. The other four differed by 0.3 to 0.5 eV (20 to 35% of r²SCAN's mean gap), two each way, so a search can miss a lower form. In cells four times as large, relaxed again in r²SCAN at the lower cutoff and with no new search, 55 formation energies moved by 0.13 eV, and 39 levels by 0.12 (root mean squares; both about 9% of that gap). Those of charged added O, of two holes and of two trapped electrons moved by up to 0.5. At the same structures, 16 r²SCAN levels differed in VASP by 0.04 eV, and 47 formation energies by 0.08 (root mean squares; 3 and 6% of that gap). From each method's conduction edge, 27 two-electron levels of added O, and of N, F or Cl in an O's place, lay on average 0.60 eV higher in r²SCAN than in the RPA with G₀W₀'s edge, and 0.42 higher in HSE06 (20 and 14% of G₀W₀'s gap). DD-PBE0's and HISS's differed from the RPA's by 2 and 4% of it (root mean squares).", "lab_check": "No energy or level of this defect in an amorphous film was compared with a measurement, so those and their trends with composition are unchecked. We found no sound measured energy of a peroxide of In, Ga or Zn. In crystals, the enthalpies of making Li₂O₂, SrO₂ and BaO₂ from their metals' oxides and O₂ were compared with measured ones, at 298 K and with r²SCAN's harmonic modes. HSE06's were too high by 0.29 eV for each added O (a root mean square; 49% of their size), which misses our bar of 0.2 eV, DD-PBE0's by 49%, HISS's by 41% and r²SCAN's by 27%. HSE06's changes between metals were off by 17% of the measured changes, within our bar of 50%. HSE06's gap of amorphous InGaZnO₄ is 21% under measured ones, and DD-PBE0's and HISS's are 8 to 9% over.", "cell": {"atoms": "In24 Ga24 Zn24 O96", "side_Å": 12.92, "film's_density_g/cm³": 5.84}, "site": "cell 3, site 145, an O that was chosen at random, apart from its cell's others", "cell's_gap_eV": {"r²SCAN": 1.26, "HSE06": 2.38, "DD-PBE0": 3.33, "HISS": 3.27, "HSE06, relaxed": 2.4}, "calculated_static_permittivity_in_the_correction": 13.1, "charges": [{"charge": "0", "starting_structures": "54", "it_is": "a peroxide ion", "bonds": ["O–O at 1.501 Å"], "its_anions": [{"atom": "O", "its_metals_(and_how_many_O_each_has)": "Ga at 1.99 Å (4 O), Zn at 2.06 Å (4 O), In at 2.30 Å (5 O)", "Bader_charge_e": -0.76}, {"atom": "O", "its_metals_(and_how_many_O_each_has)": "Zn at 1.99 Å (4 O), Zn at 2.20 Å (5 O)", "Bader_charge_e": -0.67}], "from_the_chosen_site_Å": 2.81, "film's_change": {"furthest_move": "O by 0.48 Å", "bonds_broken": "1 Zn–O"}, "atoms_within_3.5_Å_xyz": "O 0.27 -0.12 0.69; O -0.27 0.12 -0.69; Zn -1.88 -1.02 -0.44; Zn 1.87 1.15 0.50; Ga 0.45 -2.08 0.99; In -1.11 0.91 2.22; Zn -0.60 2.60 -0.44; Zn 0.90 0.83 -2.42; O -1.98 1.75 0.63; O -0.81 -2.71 -0.19; O 2.51 0.71 -1.24; O 0.72 2.64 0.99; O -2.47 -0.95 1.43; O 2.25 -2.08 0.80; O -0.03 -0.52 -3.46", "its_own_atoms'_wavenumbers_cm⁻¹": [827, 496, 450, 388, 249, 219], "formation_energy_eV": {"r²SCAN": 0.94, "HSE06": 1.11, "DD-PBE0": 1.09, "HISS": 0.96, "HSE06, relaxed": 1.11}, "to_add_for_a_free_energy_eV": {"against": "0.2 bar of O₂"}}, {"charge": "−1", "starting_structures": "8, of which 6 spread the hole over many atoms", "its_anions": [{"atom": "O", "its_metals_(and_how_many_O_each_has)": "Zn at 1.94 Å (5 O), Zn at 1.97 Å (5 O), Zn at 2.04 Å (4 O), Zn at 2.05 Å (6 O)", "Bader_charge_e": -1.16, "spin": 0.24}], "atoms_with_at_least_0.1_of_the_hole's_spin": [{"atom": "O", "its_metals_(and_how_many_O_each_has)": "Zn at 1.88 Å (4 O), Zn at 2.01 Å (5 O), In at 2.13 Å (5 O), Zn at 2.31 Å (6 O)", "Bader_charge_e": -1.14, "spin": 0.26, "is_the_defect's_own_atom": false}, {"atom": "O", "its_metals_(and_how_many_O_each_has)": "Zn at 1.94 Å (5 O), Zn at 1.97 Å (5 O), Zn at 2.04 Å (4 O), Zn at 2.05 Å (6 O)", "Bader_charge_e": -1.16, "spin": 0.24, "from_the_first_Å": 2.65, "is_the_defect's_own_atom": true}, {"atom": "O", "its_metals_(and_how_many_O_each_has)": "Ga at 1.81 Å (4 O), Zn at 1.86 Å (4 O), Zn at 2.03 Å (5 O)", "Bader_charge_e": -1.22, "spin": 0.11, "from_the_first_Å": 5.28, "is_the_defect's_own_atom": false}], "from_the_chosen_site_Å": 3.62, "film's_change": {"furthest_move": "Zn by 0.77 Å", "move_over_0.5_Å": "1 Zn and 1 O", "bonds_broken": "1 In–O and 1 Zn–O"}, "atoms_within_3.5_Å_xyz": "O 0.00 0.00 0.00; Zn 1.66 0.13 -1.00; Zn 0.08 1.73 0.93; Zn -0.93 -0.95 -1.55; Zn -0.90 -1.26 1.34; O -1.25 0.87 2.17; O 0.77 -1.19 -2.26; O 1.22 2.40 -0.61; O -2.36 -1.46 -0.19; O 0.88 -0.88 2.56; Zn 2.39 0.25 2.04; O 3.17 0.00 0.30; O -2.37 0.00 -2.41; O 1.29 1.91 2.56", "formation_energy_eV": {"r²SCAN": -0.41, "HSE06": 0.06, "DD-PBE0": -0.3, "HISS": -0.27, "HSE06, relaxed": 0.0}, "of_which_the_images'_correction_in_r²SCAN_eV": 0.11, "the_hole_as_it_relaxed_in_HSE06_directly,_with_that_method's_lengths_and_spins": {"its_anions": [{"atom": "O", "its_metals_(and_how_many_O_each_has)": "Zn at 2.01 Å (5 O), Zn at 2.03 Å (5 O), Zn at 2.05 Å (6 O), Zn at 2.09 Å (4 O)", "spin": 0.45}], "atoms_with_at_least_0.1_of_the_hole's_spin": [{"atom": "O", "its_metals_(and_how_many_O_each_has)": "Zn at 2.01 Å (5 O), Zn at 2.03 Å (5 O), Zn at 2.05 Å (6 O), Zn at 2.09 Å (4 O)", "spin": 0.45, "is_the_defect's_own_atom": true}, {"atom": "O", "its_metals_(and_how_many_O_each_has)": "Zn at 1.90 Å (4 O), Zn at 2.04 Å (5 O), In at 2.14 Å (5 O), Zn at 2.27 Å (6 O)", "spin": 0.31, "from_the_first_Å": 2.52, "is_the_defect's_own_atom": false}, {"atom": "O", "its_metals_(and_how_many_O_each_has)": "Ga at 1.81 Å (4 O), Zn at 1.85 Å (4 O), Zn at 2.01 Å (5 O)", "spin": 0.1, "from_the_first_Å": 2.62, "is_the_defect's_own_atom": false}], "from_the_chosen_site_Å": 3.62, "from_the_other_charges'_forms_Å": {"0": 1.8, "−2": 0.1}, "film's_change": {"furthest_move": "Zn by 0.73 Å", "move_over_0.5_Å": "1 Zn", "bonds_broken": "1 In–O and 1 Zn–O"}, "formation_energy_eV": {"HSE06, relaxed": 0.0}}}, {"charge": "−2", "starting_structures": "39", "it_is": "an oxide ion", "its_anions": [{"atom": "O", "its_metals_(and_how_many_O_each_has)": "Zn at 1.92 Å (5 O), Zn at 1.97 Å (5 O), Zn at 1.99 Å (4 O), Zn at 2.00 Å (5 O)", "Bader_charge_e": -1.3}], "from_the_chosen_site_Å": 3.67, "film's_change": {"furthest_move": "Zn by 0.81 Å", "move_over_0.5_Å": "1 Zn, 1 O and 1 In", "bonds_broken": "1 In–O and 1 Zn–O"}, "atoms_within_3.5_Å_xyz": "O 0.00 0.00 0.00; Zn 1.66 0.08 -0.97; Zn 0.10 1.72 0.95; Zn -0.87 -0.97 -1.50; Zn -0.94 -1.06 1.41; O 0.80 -1.25 -2.31; O -1.25 0.86 2.29; O -2.35 -1.48 -0.16; O 1.26 2.41 -0.63; O 0.88 -0.90 2.60; Zn 2.38 0.21 2.04; O 3.20 -0.04 0.33; O -2.34 -0.05 -2.39; O 1.33 1.89 2.58; O -1.21 3.21 0.61", "its_own_atoms'_wavenumbers_cm⁻¹": [558, 511, 301], "highest_filled_Kohn–Sham_level,_where_it's_over_the_valence_edge_and_lies_at_the_defect,_from_the_conduction_edge_eV": {"r²SCAN": -0.72, "HSE06": -1.84, "DD-PBE0": -2.79, "HISS": -2.72, "HSE06, relaxed": -1.92}, "formation_energy_eV": {"r²SCAN": -1.29, "HSE06": -1.51, "DD-PBE0": -2.36, "HISS": -2.53, "HSE06, relaxed": -1.58}, "of_which_the_images'_correction_in_r²SCAN_eV": 0.45, "to_add_for_a_free_energy_eV": {"against": "0.2 bar of O₂", "100 °C": 0.39}}], "between_the_charges'_forms_in_r²SCAN_Å": {"0 and −1": 1.8, "0 and −2": 1.9, "−1 and −2": 0.1}, "levels_from_the_conduction_edge_eV": {"(0/−2)": {"r²SCAN": -1.12, "HSE06": -1.31, "DD-PBE0": -1.72, "HISS": -1.75, "HSE06, relaxed": -1.35}, "(0/−1)": {"r²SCAN": -1.35, "HSE06": -1.05, "DD-PBE0": -1.38, "HISS": -1.23, "HSE06, relaxed": -1.12}, "(−1/−2)": {"r²SCAN": -0.88, "HSE06": -1.58, "DD-PBE0": -2.06, "HISS": -2.26, "HSE06, relaxed": -1.58}}, "those_levels_over_the_valence_edge_eV": {"(0/−2)": {"r²SCAN": 0.14, "HSE06": 1.07, "DD-PBE0": 1.61, "HISS": 1.52, "HSE06, relaxed": 1.05}, "(0/−1)": {"r²SCAN": -0.09, "HSE06": 1.34, "DD-PBE0": 1.95, "HISS": 2.04, "HSE06, relaxed": 1.28}, "(−1/−2)": {"r²SCAN": 0.38, "HSE06": 0.8, "DD-PBE0": 1.27, "HISS": 1.01, "HSE06, relaxed": 0.82}}, "correlation_energy_U,_the_second_electron's_level_less_the_first's_eV": {"r²SCAN": 0.47, "HSE06": -0.53, "DD-PBE0": -0.67, "HISS": -1.04, "HSE06, relaxed": -0.46}, "stablest_of_these_charges_at_the_conduction_edge,_before_any_hop": {"r²SCAN": "−2", "HSE06": "−2", "DD-PBE0": "−2", "HISS": "−2", "HSE06, relaxed": "−2"}, "those_methods_agree_on_it": true, "notes": ["In r²SCAN the level (0/−1) is under the valence edge, so that charge's holes would rather be in the band."], "note_on_the_runs": "A run of rough relaxations has up to four, with the time of all and the steps of the longest.", "run_times": ["rough r²SCAN relaxations of a search, in our DFT code, 37 runs (168 to 169 atoms): 67 to 2,573 s each on 4 vCPUs (AMD EPYC, Intel Xeon).", "relaxations with a learned potential, and not DFT, 2 runs (169 atoms): 8 to 17 s each on one shared H100.", "r²SCAN relaxation and single point, in our DFT code, 6 runs (168 to 169 atoms): 167 to 660 s each on 8 vCPUs (AMD EPYC, Intel Xeon).", "single points in HSE06, DD-PBE0, HISS, with the search for lower states, in our DFT code, 3 runs (169 atoms): 41 to 169 s each on one H100.", "HSE06 relaxation and single point, in our DFT code, 4 runs (169 atoms): 22 to 74 s each on one H100.", "r²SCAN force constants by finite differences, in our DFT code, 3 runs (168 to 169 atoms): 295 to 1,198 s each on 8 vCPUs (AMD EPYC, Intel Xeon).", "the molecule O₂ in each method, in our DFT code (2 atoms): 231 s on 8 vCPUs (AMD EPYC).", "single points in HSE06, DD-PBE0, HISS, with the search for lower states, in our DFT code (168 atoms): 38 s on one H200.", "HSE06 relaxation and single point, in our DFT code (168 atoms): 26 s on one H200.", "single points in r²SCAN, HSE06, DD-PBE0, HISS, with the search for lower states, in our DFT code (168 atoms): 125 s on one H200.", "single points in HSE06, with the search for lower states, in our DFT code (168 atoms): 37 s on one H200."]}